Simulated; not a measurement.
{"formula": "Pt11Ga5", "space_group": "P2/m", "property": "electric field gradients and quadrupole couplings", "method": {"name": "r²SCAN", "program": "dft", "known_error": "These runs use's own PAW data, which differ from the ground state's."}, "notes": ["The gradients are for atoms at rest. Vzz is the tensor's principal value of largest size. A coupling is the size of eQVzz/h, for the isotope's tabulated quadrupole moment Q (Stone, IAEA, INDC(NDS)-0833, 2021). A site's number counts its element's sites in the structure's order.", "Spin–orbit coupling is left out, which can move the gradients at and beside Pt. In our tests it moved some heavy elements' by next to nothing, and Bi's in Bi₂Se₃ by over half."], "caution": "Some of these results are doubtful; see the notes after them.", "values": {"sites": {"Pt1": {"Vzz_1e21_V_per_m2": -15.6, "asymmetry": 0.35, "Vzz_axis": "at 45° to its shortest bond (to Pt)"}, "Pt2": {"Vzz_1e21_V_per_m2": 17.5, "asymmetry": 0.92, "Vzz_axis": "at 50° to its shortest bond (to Ga)"}, "Pt3": {"Vzz_1e21_V_per_m2": -15.1, "asymmetry": 0.3, "Vzz_axis": "at 47° to its shortest bond (to Pt)"}, "Pt4": {"Vzz_1e21_V_per_m2": -12.4, "asymmetry": 0.89, "Vzz_axis": "at 87° to its shortest bond (to Ga)"}, "Pt5": {"Vzz_1e21_V_per_m2": -15.4, "asymmetry": 0.43, "Vzz_axis": "at 51° to its shortest bond (to Ga)"}, "Pt6": {"Vzz_1e21_V_per_m2": -11.4, "asymmetry": 0.23, "Vzz_axis": "along b"}, "Pt7": {"Vzz_1e21_V_per_m2": -15.4, "asymmetry": 0.48, "Vzz_axis": "along b"}, "Ga1": {"Vzz_1e21_V_per_m2": 8.28, "asymmetry": 0.42, "isotope": "69Ga", "quadrupole_coupling_size_MHz": 34.2, "highest_NQR_line_MHz": 17.6}, "Ga2": {"Vzz_1e21_V_per_m2": 3.36, "asymmetry": 0.38, "isotope": "69Ga", "quadrupole_coupling_size_MHz": 13.9, "highest_NQR_line_MHz": 7.11}, "Ga3": {"Vzz_1e21_V_per_m2": 2.22, "asymmetry": 0.23, "isotope": "69Ga", "quadrupole_coupling_size_MHz": 9.16, "highest_NQR_line_MHz": 4.62}}}, "structure": {"cell": {"a": 5.52, "b": 3.915, "c": 11.048, "beta": 92.12}, "sites": [["Pt", "1a", 0, 0, 0], ["Pt", "1c", 0, 0, 0.5], ["Pt", "1d", 0.5, 0, 0], ["Pt", "2m", 0.0399, 0, 0.2474], ["Pt", "2m", 0.4658, 0, 0.733], ["Pt", "2n", 0.2524, 0.5, 0.8739], ["Pt", "2n", 0.2875, 0.5, 0.3966], ["Ga", "1g", 0.5, 0, 0.5], ["Ga", "2n", 0.1945, 0.5, 0.6396], ["Ga", "2n", 0.2609, 0.5, 0.1232]], "relaxed_in": "r²SCAN", "starting_structure": "a guess, made by putting other elements into another crystal's structure, and relaxing or resizing it with learned potentials"}, "ground_state": {"method": "r²SCAN", "program": "dft", "energy_above_hull_meV_per_atom": 10, "magnetic_order": "none"}, "notes_on_the_results": {"notes": ["By Löwdin's projections in the DFT code, Pt1's d orbitals hold 8.97 electrons, and dxy + dx²−y² − (dxz + dyz)/2 − dz² is +0.02, with z along the axis of Vzz; Pt2's d orbitals hold 9.03 electrons, and dxy + dx²−y² − (dxz + dyz)/2 − dz² is −0.06, with z along the axis of Vzz; Pt7's d orbitals hold 9.02 electrons, and dxy + dx²−y² − (dxz + dyz)/2 − dz² is +0.03, with z along the axis of Vzz. These counts move charge from anions to cations, so they compare only between sites with like neighbours, and to about 0.03 electron. A positive imbalance makes Vzz more positive, but uneven p orbitals, which aren't counted, often outweigh it.", "The gradient at Pt1, Pt2, Pt3, Pt4, Pt5, Pt6 and Pt7 is what is left of large parts that cancel.", "At Ga1, Ga2 and Ga3, a coarser mesh of k-points may change the gradient by up to a quarter, or by 0.04 × 10²¹ V/m² where it is small.", "We haven't compared a gradient at Pt1, Pt2, Pt3, Pt4, Pt5, Pt6 and Pt7 with measurement, so the known error doesn't cover it.", "Where the asymmetry is near 1, Vzz's sign and axis say little."]}, "run_times": {"this_property": ["r²SCAN single point with electric field gradients (16 atoms, 768 k-points): 99 s on 16 vCPUs (Intel Xeon).", "r²SCAN single point with electric field gradients on a coarser k-mesh as a check (16 atoms, 378 k-points): 2.1 min on 4 vCPUs (Intel Xeon).", "r²SCAN single point (16 atoms, 378 k-points): 45 s on 16 vCPUs (Intel Xeon).", "Together these used 47 vCPU-minutes."]}}